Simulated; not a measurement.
{"formula": "RbTlCeF6", "space_group": "P4_2nm", "property": "electric field gradients and quadrupole couplings", "method": {"name": "r²SCAN", "program": "dft", "known_error": "In our tests on 74 crystals, 83 quadrupole couplings of various elements lay typically 10% from the measured ones, and within 25% four times in five, though small ones can be far off."}, "notes": ["The gradients are for atoms at rest. Vzz is the tensor's principal value of largest size. A coupling is the size of eQVzz/h, for the isotope's tabulated quadrupole moment Q (Stone, IAEA, INDC(NDS)-0833, 2021). A site's number counts its element's sites in the structure's order.", "Spin–orbit coupling is left out, which can move the gradients at and beside Tl and Ce. In our tests it moved some heavy elements' by next to nothing, and Bi's in Bi₂Se₃ by over half.", "We haven't compared a gradient at Tl with measurement, so the known error doesn't cover it.", "The remaining notes are on the crystal's structure and ground state.", "Without spin–orbit coupling, the gap in r²SCAN of a halide of Tl or Pb is typically about 10% too narrow."], "caution": "Some of these results are doubtful; see the notes after them.", "values": {"sites": {"Rb": {"Vzz_1e21_V_per_m2": 3.39, "asymmetry": 0.55, "Vzz_axis": "at right angles to c", "isotope": "87Rb", "quadrupole_coupling_size_MHz": 10.9, "highest_NQR_line_MHz": 5.73}, "Tl": {"Vzz_1e21_V_per_m2": 4.94, "asymmetry": 0.77}, "Ce": {"Vzz_1e21_V_per_m2": -9.85, "asymmetry": 0.89}, "F1": {"Vzz_1e21_V_per_m2": 2.24, "asymmetry": 0.32}, "F2": {"Vzz_1e21_V_per_m2": 2.83, "asymmetry": 0.34}, "F3": {"Vzz_1e21_V_per_m2": 3.06, "asymmetry": 0.29}}}, "structure": {"cell": {"a": 5.833, "c": 12.234}, "sites": [["Rb", "2a", 0, 0, 0], ["Tl", "2a", 0, 0, 0.328], ["Ce", "2a", 0, 0, 0.6661], ["F", "4c", 0.174, 0.174, 0.534], ["F", "4c", 0.1762, 0.1762, 0.7982], ["F", "4c", 0.236, 0.236, 0.1686]], "relaxed_in": "r²SCAN", "starting_structure": "a calculated one from the Alexandria database"}, "ground_state": {"method": "r²SCAN", "program": "dft", "energy_above_hull_meV_per_atom": 59, "magnetic_order": "none"}, "notes_on_the_results": {"notes": ["Where the asymmetry is near 1, Vzz's sign and axis say little."]}, "run_times": {"this_property": ["r²SCAN single point with electric field gradients (18 atoms, 100 k-points): 94 s on 4 vCPUs (Intel Xeon)."]}}